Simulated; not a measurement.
{"formula": "LiCoO2", "space_group": "R-3m", "property": "the elastic constants, and the bulk, shear and Young's moduli", "method": {"name": "small strains, starting from the crystal as relaxed in PBE+U (U = 3.32 eV on Co)", "program": "our DFT code", "run_in": "PBE+U", "as_run": ["Our DFT code strained the relaxed crystal, in PBE+U."], "by_quantity": ["bulk modulus: PBE+U, Hill's mean"], "in_general": "The cell is strained slightly along each independent direction, its atoms are relaxed, and the elastic constants are read from the stresses, in the ground state's own method and magnetic order. The moduli are Hill's means for a dense polycrystal at 0 K. They say how a perfect crystal gives at first, and nothing of when it yields or breaks. Our DFT code, VASP or ABINIT gives the forces and stresses, and our own scripts fit the constants to them. Outside our DFT code they also relax the atoms, and they correct VASP's stress for its cutoff."}, "notes": ["Our DFT code strained the relaxed crystal, in PBE+U."], "values": {"bulk_modulus_in_GPa": 147, "shear_modulus_in_GPa": 87, "Young's_modulus_in_GPa": 219}, "structure": {"cell": {"a": 2.841, "c": 14.136}, "sites": [["Li", "3a", 0, 0, 0], ["Co", "3b", 0, 0, 0.5], ["O", "6c", 0, 0, 0.2395]], "relaxed_in": "PBE+U (U = 3.32 eV on Co)", "starting_structure": "a measured one from the Crystallography Open Database"}, "notes_on_the_results": {"notes": ["Elastic constants in GPa (atoms relaxed under strains of about 1%, x along a and y in the plane of a and b): C₁₁ = 355, C₁₂ = 95.6, C₁₃ = 60.9, C₃₃ = 222, C₄₄ = 54.0, C₁₄ = −6.2.", "A polycrystal, by Hill's mean: bulk modulus 147 GPa, shear modulus 87.5 GPa, Young's modulus 219 GPa, Poisson's ratio 0.25."]}, "run_times": {"this_calculation": ["Our DFT code, PBE+U relaxation in a fixed cell for the elastic constants, 4 runs (4 atoms, 500 k-points): from 5 s (3 steps) to 21 s (4 steps) on 4 vCPUs, summing to 51 s."]}}